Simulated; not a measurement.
{"formula": "Li2La2Ti3O10", "space_group": "I4/mmm", "property": "surface energy and band edges", "of": {"face": "(1 0 1)", "terminations": ["Li, with O at 0.09 Å beneath it as cut", "O, with La at 0.24 Å beneath it as cut"]}, "method": {"name": "r²SCAN on a slab, with HSE06 for the band edges that are marked so", "program": "dft", "known_error": "In our tests on ten faces, ionisation energies were on average 0.4 eV off in HSE06 and 0.8 in r²SCAN, and up to 1.1 and 1.7 too low (MgO), and seven faces' affinities 0.3 and 0.4 eV off on average, and up to 0.9 and 1.2; the surface energy is untested."}, "notes": ["The band edges are the crystal's own, and leave out the face's states in the gap, which either side may hold.", "The slab's two sides differ, so its energy and stress are their means, and any pair of numbers is in the order of the terminations.", "The slab is bare and stoichiometric. A learned potential (PET-OMat) chose its cut and starting positions, from which r²SCAN relaxed it, with its middle held. A reconstruction may have been missed.", "The remaining notes are on the crystal's structure and ground state.", "The gap in r²SCAN is typically 20 to 30% too narrow, by our tests."], "caution": "Some of these results are doubtful; see the notes after them.", "values": {"mean_surface_energy_J_per_m2": 1.11, "ionisation_energy_eV": [6.32, 5.1], "electron_affinity_eV": [3.75, 2.53], "ionisation_energy_hse06_eV": [6.96, 5.76], "electron_affinity_hse06_eV": [3.32, 2.13], "filled_surface_states_above_valence_top_eV": 0.55, "mean_tensile_surface_stress_averaged_over_directions_N_per_m": 1.0, "outer_atoms_move_out_from_slab_middle_A": [{"Li": -0.28}, {"O": -0.06}]}, "structure": {"cell": {"a": 3.851, "c": 26.351}, "sites": [["Li", "4d", 0, 0.5, 0.25], ["La", "4e", 0, 0, 0.4183], ["Ti", "2a", 0, 0, 0], ["Ti", "4e", 0, 0, 0.1591], ["O", "4c", 0, 0.5, 0], ["O", "4e", 0, 0, 0.0731], ["O", "4e", 0, 0, 0.2261], ["O", "8g", 0, 0.5, 0.144]], "relaxed_in": "r²SCAN", "starting_structure": "a calculated one from the Materials Project", "slab": {"atoms": 85, "thickness_A": 19.1, "surface_cell": {"a": 3.85, "b": 13.45, "gamma": 98.2}}}, "ground_state": {"method": "r²SCAN", "program": "dft", "energy_above_hull_meV_per_atom": 15, "magnetic_order": "none"}, "notes_on_the_results": {"notes": ["Relaxed in a learned potential, the crystal itself gains a little by distorting, which may have lowered this surface energy by up to 0.06 J/m².", "The cut breaks 15.6 La–O (2.53 to 2.89 Å), 5.8 Ti–O (1.93 to 1.97 Å) and 3.9 Li–O (2.03 Å) bonds per nm², besides 1.9 Li–O (2.79 Å) contacts, for the two new faces together.", "Another cut of this face, which the learned potential puts about as low or lower, wasn't calculated to the end or failed a check."]}, "run_times": {"this_property": ["The learned potential PET-OMat, first guess at the structure, which DFT may not use (17 atoms): 13 s on 4 vCPUs (AMD EPYC).", "The learned potential PET-OMat, screening and relaxations of candidate slabs, 4 runs: from 2.6 min (at most 128 atoms, 1 face) to 8.0 min (at most 128 atoms, 12 faces) on 16 vCPUs (AMD EPYC), summing to 17 min.", "r²SCAN relaxation in a fixed cell (17 atoms, 25 k-points, cell with vacuum, 6 steps): 18 s on 4 vCPUs (AMD EPYC).", "r²SCAN relaxation in a fixed cell, 7 runs (cell with vacuum): from 10 s (34 atoms, 25 k-points, 2 steps) to 5.3 min (170 atoms, 6 k-points, 18 steps) on 16 vCPUs, summing to 13 min.", "r²SCAN single point, 8 runs: from 9 s (17 atoms, 16 k-points, cell with vacuum) to 44 s (34 atoms, 80 k-points) on 4 vCPUs (AMD EPYC), summing to 3.1 min.", "r²SCAN single point, 13 runs: from 9 s (34 atoms, 42 k-points) to 4.2 min (85 atoms, 60 k-points, cell with vacuum) on 16 vCPUs, summing to 15 min.", "r²SCAN single point with band energies, 4 runs (cell with vacuum): from 26 s (34 atoms, 36 k-points, bands at 39 k-points) to 3.9 min (170 atoms, 8 k-points, bands at 15 k-points) on 16 vCPUs (AMD EPYC), summing to 9.9 min.", "r²SCAN single point with band energies (17 atoms, 49 k-points, bands at 1 k-point): 8 s on 4 vCPUs (AMD EPYC).", "HSE06 single point with band energies (17 atoms, 49 k-points, bands at 2 k-points): 13 s on 16 vCPUs (AMD EPYC).", "HSE06 single point, 4 runs (cell with vacuum): from 16 s (17 atoms, 16 k-points) to 5.5 min (102 atoms, 5 k-points) on 16 vCPUs (AMD EPYC), summing to 8.7 min.", "Together these used 17 vCPU-hours.", "These runs were for 5 cuts of its faces together."]}}